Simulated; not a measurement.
{"formula": "Ti3ZnAl2", "space_group": "P4/mmm", "property": "plasma frequency and Fermi velocity", "method": {"name": "r²SCAN", "program": "The DFT code and BoltzTraP2 26.3.1", "known_error": "In our tests on 28 metals, its plasma frequencies missed the measured ones by 13% in the median and were mostly too high, most of all in the magnets Fe and FeSn, at 1.7 and 2.6 times the measured."}, "notes": ["BoltzTraP2 interpolated the bands from 507 irreducible k-points. The sums over the Fermi surface are at 300 K, without spin–orbit coupling. The plasma frequency is Drude's, unscreened. All electrons are taken to have one mean free path λ, which isn't calculated. Correlations that make electrons heavier are left out.", "These are the figures of the magnetic order that is given, and can change much with that order.", "The remaining notes are on the crystal's structure and ground state.", "r²SCAN can give a metal moments that are too large, or that the real one lacks, and can choose the wrong order."], "caution": "The crystal's structure or ground state is in some doubt; see the notes after the results.", "values": {"plasma_frequency_eV": 4.11, "rms_fermi_velocity_1e5_m_per_s": 4.61, "resistivity_times_mean_free_path_1e-16_ohm_m2": 14.2, "lowest_plasma_frequency_eV": 3.2, "highest_plasma_frequency_eV": 4.49, "resistivity_times_mean_free_path_along_best_axis_1e-16_ohm_m2": 11.9, "resistivity_times_mean_free_path_along_worst_axis_1e-16_ohm_m2": 22.9, "spin_polarisation_of_current_percent": 9}, "structure": {"cell": {"a": 2.808, "c": 12.094}, "sites": [["Ti", "1a", 0, 0, 0], ["Ti", "2g", 0, 0, 0.3382], ["Zn", "1d", 0.5, 0.5, 0.5], ["Al", "2h", 0.5, 0.5, 0.1682]], "relaxed_in": "r²SCAN", "starting_structure": "a calculated one from the Alexandria database"}, "ground_state": {"method": "r²SCAN", "program": "dft", "energy_above_hull_meV_per_atom": 0, "magnetic_order": "ferromagnetic", "kind_of_order_is_decided_in_this_method": false}, "notes_on_the_results": {"notes": ["The plasma frequency is 4.49 eV in the ab plane and 3.20 along c, with a root mean square of 4.11.", "The resistivity times λ is 11.9 × 10⁻¹⁶ Ω m² in the ab plane and 22.9 along c, with a harmonic mean of 14.2.", "The mean plasma frequency is 3.03 eV for the majority spin and 2.77 eV for the minority spin, which add in squares. In these sums the two spins have 0.28 and 0.20 states per eV and atom, with root-mean-square velocities of 4.45 and 4.84 × 10⁵ m/s. With one relaxation time, the current's spin polarisation is 9%, in favour of the majority spin.", "The remaining notes are on the crystal's structure and ground state.", "The magnetic order is undecided, since the lowest states are too close to rank with confidence."]}, "run_times": {"this_property": ["r²SCAN single point with band energies, 5 runs (6 atoms, 1,024 k-points, spin-polarised): from 11 s (bands at 98 k-points) to 17 s (bands at 320 k-points) on 16 vCPUs (AMD EPYC), summing to 69 s.", "BoltzTraP2, band interpolation and Boltzmann transport, 3 runs (6 atoms): from 12 s (11 bands, 220 irreducible k-points) to 13 s (12 bands, 98 irreducible k-points) on 4 vCPUs (AMD EPYC), summing to 37 s.", "Together these used 21 vCPU-minutes."]}}